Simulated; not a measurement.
{"formula": "LaPd2Sb", "space_group": "R-3m", "property": "plasma frequency and Fermi velocity", "method": {"name": "r²SCAN", "program": "The DFT code and BoltzTraP2 26.3.1", "known_error": "In our tests on 28 metals, its plasma frequencies missed the measured ones by 13% in the median and were mostly too high, most of all in the magnets Fe and FeSn, at 1.7 and 2.6 times the measured."}, "notes": ["BoltzTraP2 interpolated the bands from 264 irreducible k-points. The sums over the Fermi surface are at 300 K, without spin–orbit coupling. The plasma frequency is Drude's, unscreened. All electrons are taken to have one mean free path λ, which isn't calculated. Correlations that make electrons heavier are left out."], "structure": {"cell": {"a": 4.649, "c": 14.368}, "sites": [["La", "3a", 0, 0, 0], ["Pd", "6c", 0, 0, 0.2096], ["Sb", "3b", 0, 0, 0.5]], "relaxed_in": "r²SCAN", "starting_structure": "a calculated one from the Alexandria database"}, "values": {"plasma_frequency_eV": 4.44, "rms_fermi_velocity_1e5_m_per_s": 6.97, "resistivity_times_mean_free_path_1e-16_ohm_m2": 18.0, "lowest_plasma_frequency_eV": 3.34, "highest_plasma_frequency_eV": 4.9, "resistivity_times_mean_free_path_along_best_axis_1e-16_ohm_m2": 15.0, "resistivity_times_mean_free_path_along_worst_axis_1e-16_ohm_m2": 29.8}, "ground_state": {"method": "r²SCAN", "program": "dft", "energy_above_hull_meV_per_atom": 106, "magnetic_order": "none"}, "notes_on_the_results": {"notes": ["The plasma frequency is 4.90 eV in the ab plane and 3.34 along c, with a root mean square of 4.44. On their own k-mesh, these sums have 0.35 states per eV and atom at the Fermi level.", "The resistivity times λ is 15.0 × 10⁻¹⁶ Ω m² in the ab plane and 29.8 along c, with a harmonic mean of 18.0."]}, "run_times": {"this_property": ["r²SCAN single point with band energies, 3 runs (4 atoms, 675 k-points): from 10 s (bands at 94 k-points) to 20 s (bands at 320 k-points) on 4 vCPUs (AMD EPYC), summing to 46 s.", "BoltzTraP2, band interpolation and Boltzmann transport, 2 runs (4 atoms, 3 bands): 8 s (94 irreducible k-points) and 8 s (264 irreducible k-points) on 4 vCPUs (Intel Xeon).", "Together these used 4.1 vCPU-minutes."]}}